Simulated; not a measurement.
{"formula": "La5Sb3", "space_group": "P6_3/mcm", "property": "surface energy and work function", "of": {"face": "(1 0 -1 0)", "termination": "Sb, with La at 0.41 Å beneath it as cut"}, "method": {"name": "r²SCAN+rVV10 on a slab", "program": "dft", "known_error": "In our r²SCAN tests on four faces of Fe and Ni, work functions were 0.25 to 1.0 eV too low, and Fe's mean surface energy matched measurement; other magnets' are untested."}, "notes": ["The slab was started in the crystal's magnetic order, and no other was tried at the face.", "The surface stress is rough: in our test on one face of a metal, it went from 0.8 to 1.9 N/m with the mesh and the thickness.", "The cut breaks 19.0 La–Sb (3.40 to 3.45 Å) and 12.6 La–La (3.98 Å) bonds per nm², for the two new faces together.", "The slab is bare and stoichiometric. A learned potential (PET-OMat) chose its cut and starting positions, from which r²SCAN+rVV10 relaxed it. A reconstruction may have been missed, and no other thickness was tried.", "The values leave out spin–orbit coupling."], "caution": "The crystal's structure or ground state is in some doubt; see the notes after the results.", "values": {"surface_energy_J_per_m2": 0.96, "work_function_eV": 3.47, "tensile_surface_stress_averaged_over_directions_N_per_m": 1.2, "outer_atoms_move_out_from_slab_middle_A": {"Sb": -0.01}}, "structure": {"cell": {"a": 9.542, "c": 6.631}, "sites": [["La", "4d", "1/3", "2/3", 0], ["La", "6g", 0.2549, 0, 0.25], ["Sb", "6g", 0.6167, 0, 0.25]], "relaxed_in": "r²SCAN+rVV10", "starting_structure": "a calculated one from the Materials Project", "slab": {"atoms": 32, "thickness_A": 16.5, "surface_cell": {"a": 6.63, "b": 9.54, "gamma": 90.0}}}, "ground_state": {"method": "r²SCAN+rVV10", "program": "dft", "energy_above_hull_meV_per_atom": 12, "magnetic_order": "ferromagnetic", "kind_of_order_is_decided_in_this_method": false}, "notes_on_the_results": {"notes": ["Another cut of this face gives 0.98 J/m², as the mean of its two sides.", "The remaining notes are on the crystal's structure and ground state.", "Learned potentials relaxed some other structures of this formula and put them higher, and DFT didn't calculate them, so one may still be lower.", "The magnetic order is undecided, since the lowest states are too close to rank with confidence. DFT often gives a metal weak moments that the real one lacks, so this one's may not be real."]}, "run_times": {"this_property": ["The learned potential PET-OMat, first guess at the structure, which DFT may not use (16 atoms): 10 s on 4 vCPUs (AMD EPYC).", "The learned potential PET-OMat, screening and relaxations of candidate slabs, 3 runs (at most 96 atoms): from 53 s (1 face) to 2.0 min (11 faces) on 16 vCPUs, summing to 3.8 min.", "r²SCAN+rVV10 relaxation in a fixed cell, 5 runs (32 atoms, spin-polarised, cell with vacuum): from 1.8 min (16 k-points, 5 steps) to 5.8 min (24 k-points, 6 steps) on 16 vCPUs (AMD EPYC), summing to 17 min.", "r²SCAN+rVV10 single point, 7 runs (spin-polarised): from 61 s (16 atoms, 360 k-points) to 7.7 min (32 atoms, 36 k-points, cell with vacuum) on 16 vCPUs (AMD EPYC), summing to 27 min.", "r²SCAN+rVV10 single point (32 atoms, 54 k-points, spin-polarised, cell with vacuum): 11 s on one H100 GPU.", "Together these used 13 vCPU-hours and 11 s of an H100.", "These runs were for 5 cuts of its faces together."]}}